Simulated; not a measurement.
{"formula": "Sr2BN2H", "space_group": "Pnma", "property": "refractive index and optical absorption", "method": {"name": "r²SCAN by independent particles, moved to HSE06's gap, without excitons, local fields, phonons or spin–orbit coupling", "program": "dft", "known_error": "In our tests on 54 crystals with direct gaps over 1.2 eV, it missed the refractive index measured below the gap by 3% on average, while Abbe numbers were about a quarter too high, and absorption near the edge was often only half the measured."}, "notes": ["Local fields, which are strong in a molecule or a molecular ion, would lower the index most along its bonds, and can halve the birefringence.", "The remaining notes are on the crystal's structure and ground state.", "The gap in r²SCAN is typically 20 to 30% too narrow, by our tests."], "values": {"refractive_index_at_long_wavelengths": 1.93, "electronic_permittivity": 3.72, "refractive_index_at_589_nm": 1.99, "refractive_index_at_589_nm_by_polarisation": {"along a": 2.0, "along b": 1.89, "along c": 2.07}, "birefringence_at_long_wavelengths": 0.157, "birefringence_at_589_nm": 0.181, "abbe_number": 22, "onset_of_direct_absorption_at_1_per_μm_eV": 4.4, "onset_above_band_gap_eV": 0.32, "onset_of_direct_absorption_at_10_per_μm_eV": 4.57, "direct_absorption_at_589_nm_per_μm": 0, "efficiency_of_an_ideal_solar_cell_0.5_μm_thick_by_direct_absorption_percent": 0.0}, "structure": {"cell": {"a": 9.897, "b": 3.913, "c": 10.193}, "sites": [["Sr", "4c", 0.0275, 0.25, 0.1609], ["Sr", "4c", 0.1784, 0.25, 0.5176], ["B", "4c", 0.2272, 0.25, 0.8262], ["N", "4c", 0.1458, 0.25, 0.9323], ["N", "4c", 0.3165, 0.25, 0.7287], ["H", "4c", 0.4535, 0.25, 0.0999]], "relaxed_in": "r²SCAN", "starting_structure": "a guess, made by putting other elements into another crystal's structure, and relaxing or resizing it with learned potentials"}, "ground_state": {"method": "r²SCAN", "program": "dft", "energy_above_hull_meV_per_atom": 0, "magnetic_order": "none"}, "notes_on_the_results": {"notes": ["Every transition is moved up by 0.71 eV, which makes the least direct gap 4.10 eV, as in HSE06. The band gap in HSE06 is 4.08 eV, and without phonons nothing is absorbed between the two.", "The transition across r²SCAN's least direct gap, at Γ, is forbidden or nearly so: its Kane energy 2|p|²/m is under 0.01 eV. The first transition at that point whose mean Kane energy is 1 eV or more lies 1.04 eV higher.", "The polarisations' onsets lie close together: their spread, from where one reaches 1 per μm to where all do, is 0.06 eV.", "Up to 11 eV, the mean ε₂, smoothed by 0.1 eV, has 5 peaks, of which the lowest in energy and the most prominent are 3.6 at 5.3 eV, 4.4 at 6.4 eV, 4.2 at 7.2 eV and 3.7 at 8.6 eV.", "The onsets share the error of HSE06's gap. In our tests on crystals other than halides to which it gave 4 to 6 eV, HSE06 missed 14 measured band gaps by 0.4 eV on average, nearly always too narrow, and 28 edges of absorption by as much, either way."]}, "run_times": {"this_property": ["HSE06 single point with band energies (24 atoms, 12 k-points, bands at 5 k-points): 19 s on 16 vCPUs (AMD EPYC).", "r²SCAN single point with independent-particle optics (24 atoms, 40 k-points, 20-point k-mesh for the optics, 189 bands, k·p interpolation between the k-points): 2.6 min on 4 vCPUs (Intel Xeon).", "r²SCAN single point with independent-particle optics (24 atoms, 40 k-points, 1 k-point for the optics, 81 empty bands): 58 s on 4 vCPUs (Intel Xeon).", "Together these used 20 vCPU-minutes."]}}